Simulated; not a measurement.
{"material": "Hf0.5Zr0.5O2 with La on 3.12% of the cation sites, Gd on 3.12% of the cation sites and compensating vacancies on 1.56% of the O sites, stress-free", "wanted": "its permittivity, stiffness and piezoelectric constants", "series": ["Hf0.5Zr0.5O2 with 1 La on cation sites, 1 X on cation sites and 1 anion vacancy, in a cell of 32 formula units, stress-free: the element X changes", "Fluorite oxides with 1 La on cation sites, 1 Gd on cation sites and 1 anion vacancy, in a cell of 32 formula units, stress-free: the host changes", "Hf0.5Zr0.5O2 with 1 X on cation sites, 1 Gd on cation sites and 1 anion vacancy, in a cell of 32 formula units, stress-free: the element X changes", "Hf0.5Zr0.5O2 with n La on cation sites, n Gd on cation sites and n anion vacancies, in a cell of 32 formula units, stress-free: the number n changes"], "method": "Plane-wave PAW DFT in our DFT code, at 0 K, in a neutral periodic cell of 32 formula units, Hf15Zr15LaGdO63, with a smooth cutoff centred at 570 eV (510 in HSE06). Structures were searched with the learned potential PET-MAD, and relaxed on the forces of r²SCAN+rVV10. The cations are in one fixed quasi-random arrangement. Vacancies and guest anions are on the lowest sites that a search of each stress-free phase found. The search for the tetragonal phase leans against forms in which Hf and Zr lose their eighth bond, so such a form can lie lower. The cell's edges are relaxed and its angles held, but for the monoclinic one. The 4f shell of Gd is held in the core. Values in r²SCAN, PBEsol, LDA and HSE06 are each relaxed again in that functional, on its own lattice. Gaps are between the last filled and the first empty level on four k-points that include Γ, after a search for lower electronic states. Optical permittivities and Born charges are by perturbation theory, on k-points that our DFT code refines. The ions' harmonic response, the stiffness and the Berry phases are by finite differences on the k-point (¼, ¼, ¼), and in HSE06 on those four points.", "definitions": "Permittivities are relative and at fixed strain, stiffnesses are at fixed field, and piezoelectric constants are the proper ones. All are those of one domain, with no part from moving walls, hopping defects or a change of phase. Axes 1, 2 and 3 are x, y and z, which lie along or near each cell's a, b and c. In the polar phase a is the long axis, and c points along the polarisation as counted from the fluorite structure. The tetragonal phase has a cell like the fluorite's, and its fourfold axis is that of its largest shift, which is usually a. d33f is along c, with the plane across it clamped. A mean is a third of the trace. The effective polar frequency is that at which one vibration with all the Born charges' strength would give the ions' part of the permittivity. The shifts are means along axis 3, for a field or a strain along it, and linearity is tested only there. Coordinations are Hoppe's effective ones.", "known_errors": ["Mean errors of r²SCAN+rVV10 against measurements at room temperature, with marks that were set beforehand: monoclinic and polar fluorites' static permittivity, 17% on 4 values (mark 25%); bulk yttria-stabilised zirconia's static permittivity, 21% on 4 values (mark 20%) and 44% on 1 change with doping, which misses; doped tetragonal and cubic films' static permittivity, 41% on 6 values (mark 25%), which misses; yttria-stabilised zirconia's optical permittivity, 9% on 1 value (mark 10%).", "For HfO2 and its alloys alone, the sizes were off by these amounts: static permittivity −31 to +145% (8 values).", "For ZrO2 and its alloys alone, the sizes were off by these amounts: static permittivity −11 to +27% (6 values); optical permittivity +9% (1 value).", "Laboratories differ by up to about half on these permittivities. Stiffnesses, piezoelectric constants, strained films and uncompensated vacancies weren't checked against measurements.", "Against denser k-meshes, in one or two doped cells, the semilocal permittivities, stiffnesses and e33 moved by 0.2% at most, and the shears' e by under 2%, but the one k-point splits tetragonal HfO2's two equal principal values by up to 6%.", "In 16 polar cells VASP, along our DFT code's patterns of shifts, differed on average by 2.9% in the ions' part of ε33, 3.7% in e33 and 0.6% in C33.", "In 3 doped hafnias, the standard deviation between two or three quasi-random arrangements was 0 to 2% in the monoclinic phase's mean static permittivity, 1 to 5% in the polar one's, 18 to 39% in the tetragonal one's and 7 to 43% in e33.", "In 5 doped zirconias, the standard deviation between two or three quasi-random arrangements was 0 to 1% in the monoclinic phase's mean static permittivity, 1 to 10% in the polar one's, 2 to 7% in the tetragonal one's and 3 to 32% in e33."], "doubts": ["Some of these results are doubtful; see the notes after them."], "phases": {"polar orthorhombic (Pca2₁)": {"mean_static_permittivity": {"r²SCAN+rVV10": 23.4, "r²SCAN": 24.2, "PBEsol": 24.8, "LDA": 23.3, "HSE06": 23.4}, "static_permittivity_11_22_33": {"r²SCAN+rVV10": [20.6, 24.4, 25.2], "r²SCAN": [21.2, 25.5, 25.9], "PBEsol": [21.8, 26.4, 26.1], "LDA": [20.6, 24.7, 24.6], "HSE06": [20.4, 24.5, 25.2]}, "mean_optical_permittivity": {"r²SCAN+rVV10": 4.86, "r²SCAN": 4.83, "PBEsol": 5.29, "LDA": 5.29, "HSE06": 4.51}, "e33_C_per_m2": {"r²SCAN+rVV10": -1.61, "r²SCAN": -1.43, "PBEsol": -1.5, "LDA": -1.71, "HSE06": -1.38}, "e31_C_per_m2": {"r²SCAN+rVV10": -1.44, "r²SCAN": -1.68, "PBEsol": -1.37, "LDA": -1.07, "HSE06": -1.74}, "e32_C_per_m2": {"r²SCAN+rVV10": -1.77, "r²SCAN": -1.74, "PBEsol": -1.67, "LDA": -1.65, "HSE06": -1.66}, "e15_C_per_m2": {"r²SCAN+rVV10": -0.21, "r²SCAN": -0.27, "PBEsol": -0.21, "LDA": -0.13, "HSE06": -0.29}, "e24_C_per_m2": {"r²SCAN+rVV10": 0.64, "r²SCAN": 0.63, "PBEsol": 0.68, "LDA": 0.71, "HSE06": 0.55}, "d33_pm_per_V": {"r²SCAN+rVV10": -2.9, "r²SCAN": -2.1, "PBEsol": -2.7, "LDA": -3.6, "HSE06": -1.9}, "d31_pm_per_V": {"r²SCAN+rVV10": -1.8, "r²SCAN": -3.0, "PBEsol": -1.7, "LDA": -0.3, "HSE06": -3.5}, "d32_pm_per_V": {"r²SCAN+rVV10": -3.2, "r²SCAN": -3.0, "PBEsol": -3.1, "LDA": -3.1, "HSE06": -2.5}, "d15_pm_per_V": {"r²SCAN+rVV10": -2.5, "r²SCAN": -3.4, "PBEsol": -2.6, "LDA": -1.5, "HSE06": -3.7}, "d24_pm_per_V": {"r²SCAN+rVV10": 7.3, "r²SCAN": 7.4, "PBEsol": 8.4, "LDA": 8.2, "HSE06": 6.3}, "d33f_pm_per_V": {"r²SCAN+rVV10": -4.49, "r²SCAN": -3.95, "PBEsol": -4.32, "LDA": -4.78, "HSE06": -3.67}, "C11_C22_C33_GPa": {"r²SCAN+rVV10": [371, 368, 366], "r²SCAN": [351, 369, 370], "PBEsol": [357, 357, 354], "LDA": [391, 373, 365], "HSE06": [346, 381, 382]}, "C23_C13_C12_GPa": {"r²SCAN+rVV10": [119, 112, 144], "r²SCAN": [120, 105, 135], "PBEsol": [119, 112, 141], "LDA": [125, 128, 159], "HSE06": [123, 102, 133]}, "C44_C55_C66_GPa": {"r²SCAN+rVV10": [88, 85, 118], "r²SCAN": [86, 79, 113], "PBEsol": [81, 79, 112], "LDA": [86, 88, 120], "HSE06": [88, 78, 113]}, "Hill_bulk_and_shear_moduli_GPa": {"r²SCAN+rVV10": [206, 105], "r²SCAN": [201, 102], "PBEsol": [201, 99], "LDA": [216, 105], "HSE06": [202, 104]}, "gap_eV": {"r²SCAN+rVV10": 3.87, "r²SCAN": 3.9, "PBEsol": 3.41, "LDA": 3.39, "HSE06": 4.98}, "lattice_constants_A": {"r²SCAN+rVV10": [5.272, 5.058, 5.098], "r²SCAN": [5.287, 5.071, 5.114], "PBEsol": [5.262, 5.053, 5.092], "LDA": [5.216, 5.015, 5.049], "HSE06": [5.278, 5.067, 5.109]}, "what_explains_them_in_r²SCAN+rVV10": {"volume_per_cation_site_A3": 33.98, "density_g_per_cm3": 8.169, "by_element": {"La": {"coordination": 6.4, "bond_A": 2.401, "bader_charge_e": 2.12, "mean_born_charge_e": 4.24, "shift_against_O_pm_per_MV_per_cm": 0.97, "shift_against_O_pm_per_percent_of_strain": -2.36}, "Hf": {"coordination": 6.7, "bond_A": 2.13, "bader_charge_e": 2.73, "mean_born_charge_e": 5.23, "shift_against_O_pm_per_MV_per_cm": 0.82, "shift_against_O_pm_per_percent_of_strain": -1.08}, "Zr": {"coordination": 6.6, "bond_A": 2.144, "bader_charge_e": 2.68, "mean_born_charge_e": 5.3, "shift_against_O_pm_per_MV_per_cm": 0.87, "shift_against_O_pm_per_percent_of_strain": -1.16}, "Gd": {"coordination": 6.8, "bond_A": 2.296, "bader_charge_e": 2.21, "mean_born_charge_e": 4.06, "shift_against_O_pm_per_MV_per_cm": 0.95, "shift_against_O_pm_per_percent_of_strain": -1.93}, "O": {"coordination": 3.4, "bond_A": 2.142, "bader_charge_e": -1.36, "mean_born_charge_e": -2.64}}, "largest_shear_stress_that_the_held_shape_leaves_GPa": 0.4, "anions'_mean_polar_shift_A": 0.28, "vacancies'_and_guest_anions'_sites": [{"what": "anion vacancy", "bonded_sites": ["Hf", "La", "Zr"], "nearest_dopant_A": 2.0}], "effective_polar_frequency_per_cm": 299, "ions'_part_of_the_permittivity_33": {"linear": 20.4, "between fields of ±1 MV/cm": 20.4}, "with_the_ions_clamped": {"e33_C_per_m2": 0.59, "C33_GPa": 423}, "ions'_part_of_e33_C_per_m2": {"linear": -2.21, "between strains of ±0.5%": -2.21}}}, "tetragonal (P4₂/nmc)": {"mean_static_permittivity": {"r²SCAN+rVV10": 37.7, "r²SCAN": 43.8, "PBEsol": 36.6, "LDA": 33.4, "HSE06": 37.2}, "static_permittivity's_principal_values": {"r²SCAN+rVV10": [21.5, 40.5, 51.2], "r²SCAN": [21.6, 44.4, 65.5], "PBEsol": [22.8, 39.7, 47.4], "LDA": [22.5, 35.8, 41.9], "HSE06": [21.1, 38.7, 51.9]}, "mean_optical_permittivity": {"r²SCAN+rVV10": 4.86, "r²SCAN": 4.84, "PBEsol": 5.29, "LDA": 5.31, "HSE06": 4.52}, "gap_eV": {"r²SCAN+rVV10": 4.43, "r²SCAN": 4.43, "PBEsol": 3.98, "LDA": 3.98, "HSE06": 5.66}, "lattice_constants_A": {"r²SCAN+rVV10": [5.194, 5.11, 5.108], "r²SCAN": [5.216, 5.122, 5.119], "PBEsol": [5.18, 5.103, 5.101], "LDA": [5.124, 5.062, 5.063], "HSE06": [5.203, 5.114, 5.111]}, "share_of_Hf_and_Zr_with_eight_bonds_of_those_that_vacancies_allow": {"r²SCAN+rVV10": 0.57, "r²SCAN": 0.53, "PBEsol": 0.5, "LDA": 0.53, "HSE06": 0.53}, "no_value": {"r²SCAN+rVV10": "It's unstable against some strain, so nothing that rests on its stiffness is given."}, "what_explains_them_in_r²SCAN+rVV10": {"volume_per_cation_site_A3": 33.89, "density_g_per_cm3": 8.192, "by_element": {"La": {"coordination": 7.6, "bond_A": 2.467, "bader_charge_e": 2.15, "mean_born_charge_e": 4.17, "shift_against_O_pm_per_MV_per_cm": 1.95}, "Hf": {"coordination": 6.5, "bond_A": 2.128, "bader_charge_e": 2.73, "mean_born_charge_e": 5.25, "shift_against_O_pm_per_MV_per_cm": 2.51}, "Zr": {"coordination": 6.7, "bond_A": 2.153, "bader_charge_e": 2.69, "mean_born_charge_e": 5.35, "shift_against_O_pm_per_MV_per_cm": 2.07}, "Gd": {"coordination": 7.8, "bond_A": 2.342, "bader_charge_e": 2.22, "mean_born_charge_e": 4.07, "shift_against_O_pm_per_MV_per_cm": 2.12}, "O": {"coordination": 3.3, "bond_A": 2.149, "bader_charge_e": -1.36, "mean_born_charge_e": -2.66}}, "largest_shear_stress_that_the_held_shape_leaves_GPa": 1.2, "anions'_mean_tetragonal_shift_along_a_b_c_A": [0.25, 0.01, 0.05], "vacancies'_and_guest_anions'_sites": [{"what": "anion vacancy", "bonded_sites": ["Hf", "Zr", "Zr", "Zr"], "nearest_dopant_A": 4.3}], "effective_polar_frequency_per_cm": 225, "ions'_part_of_the_permittivity_33": {"linear": 41.7, "between fields of ±1 MV/cm": 52.9}}}, "monoclinic (P2₁/c)": {"mean_static_permittivity": {"r²SCAN+rVV10": 18.9, "r²SCAN": 19.4, "PBEsol": 19.9, "LDA": 18.8, "HSE06": 18.7}, "static_permittivity's_principal_values": {"r²SCAN+rVV10": [15.8, 20.0, 21.0], "r²SCAN": [16.3, 20.4, 21.5], "PBEsol": [16.6, 20.9, 22.1], "LDA": [15.7, 19.7, 21.0], "HSE06": [16.1, 19.5, 20.5]}, "mean_optical_permittivity": {"r²SCAN+rVV10": 4.7, "r²SCAN": 4.66, "PBEsol": 5.09, "LDA": 5.1, "HSE06": 4.35}, "Hill_bulk_and_shear_moduli_GPa": {"r²SCAN+rVV10": [165, 91]}, "gap_eV": {"r²SCAN+rVV10": 4.01, "r²SCAN": 4.05, "PBEsol": 3.53, "LDA": 3.48, "HSE06": 5.15}, "lattice_constants_A": {"r²SCAN+rVV10": [5.295, 5.131, 5.235], "r²SCAN": [5.334, 5.157, 5.231], "PBEsol": [5.305, 5.136, 5.22], "LDA": [5.246, 5.089, 5.187], "HSE06": [5.337, 5.164, 5.214]}, "what_explains_them_in_r²SCAN+rVV10": {"angles_deg": [90.0, 90.0, 98.9], "volume_per_cation_site_A3": 35.13, "density_g_per_cm3": 7.902, "by_element": {"La": {"coordination": 5.8, "bond_A": 2.365, "bader_charge_e": 2.13, "mean_born_charge_e": 4.32, "shift_against_O_pm_per_MV_per_cm": 0.69}, "Hf": {"coordination": 6.6, "bond_A": 2.124, "bader_charge_e": 2.72, "mean_born_charge_e": 5.17, "shift_against_O_pm_per_MV_per_cm": 0.55}, "Zr": {"coordination": 6.6, "bond_A": 2.141, "bader_charge_e": 2.68, "mean_born_charge_e": 5.22, "shift_against_O_pm_per_MV_per_cm": 0.58}, "Gd": {"coordination": 6.8, "bond_A": 2.282, "bader_charge_e": 2.2, "mean_born_charge_e": 4.0, "shift_against_O_pm_per_MV_per_cm": 0.49}, "O": {"coordination": 3.4, "bond_A": 2.139, "bader_charge_e": -1.35, "mean_born_charge_e": -2.61}}, "largest_shear_stress_that_the_held_shape_leaves_GPa": 0.2, "vacancies'_and_guest_anions'_sites": [{"what": "anion vacancy", "bonded_sites": ["Hf", "La", "Zr"], "nearest_dopant_A": 2.1}], "effective_polar_frequency_per_cm": 336, "ions'_part_of_the_permittivity_33": {"linear": 15.2, "between fields of ±1 MV/cm": 15.2}}}}, "changes": {"from": "Hf0.5Zr0.5O2, stress-free", "the polar phase's mean static permittivity": {"r²SCAN+rVV10": 0.5, "r²SCAN": 0.6, "PBEsol": 0.6, "LDA": 0.6, "HSE06": 0.7, "methods_agree_on_the_sign": "yes"}, "the polar phase's e33, in C/m²": {"r²SCAN+rVV10": -0.09, "r²SCAN": -0.06, "PBEsol": -0.06, "LDA": -0.1, "HSE06": -0.03, "methods_agree_on_the_sign": "yes"}, "the polar phase's d33 with its plane clamped, in pm/V": {"r²SCAN+rVV10": -0.61, "r²SCAN": -0.47, "PBEsol": -0.5, "LDA": -0.62, "HSE06": -0.35, "methods_agree_on_the_sign": "yes"}, "the tetragonal phase's mean static permittivity": {"r²SCAN+rVV10": -22.5, "r²SCAN": -33.5, "PBEsol": -26.8, "LDA": -12.8, "HSE06": -25.7, "methods_agree_on_the_sign": "yes"}, "the monoclinic phase's mean static permittivity": {"r²SCAN+rVV10": 0.4, "r²SCAN": 0.6, "PBEsol": 0.5, "LDA": 0.3, "HSE06": 0.6, "methods_agree_on_the_sign": "yes"}}, "r²SCAN+rVV10_structure_of_the_polar_phase": {"cell_A": [[10.544, 0.0, 0.0], [0.0, 10.116, 0.0], [0.0, 0.0, 10.197]], "fractional_positions": {"La": "0.9974 0.0110 0.9984", "Hf": "0.9826 0.9882 0.5013; 0.0162 0.7560 0.2500; 0.9822 0.4941 0.5007; 0.0146 0.2625 0.7430; 0.7330 0.7584 0.4992; 0.7293 0.2552 0.4987; 0.5177 0.7594 0.7528; 0.5156 0.7575 0.2502; 0.4879 0.4942 0.9991; 0.4839 0.4894 0.4991; 0.5152 0.2570 0.7467; 0.2643 0.9872 0.2548; 0.2363 0.7535 0.0004; 0.2323 0.7575 0.5013; 0.2523 0.2641 0.9877", "Zr": "0.0141 0.7567 0.7515; 0.9856 0.4848 0.9998; 0.0095 0.2664 0.2693; 0.7640 0.9908 0.7462; 0.7649 0.9880 0.2520; 0.7364 0.7612 0.0022; 0.7646 0.4930 0.2491; 0.7298 0.2585 0.9990; 0.4819 0.9899 0.0016; 0.4821 0.9868 0.5013; 0.5143 0.2572 0.2501; 0.2638 0.9864 0.7530; 0.2663 0.4950 0.7454; 0.2661 0.4921 0.2480; 0.2354 0.2551 0.4982", "Gd": "0.7605 0.4929 0.7499", "O": "0.8652 0.8589 0.8733; 0.8818 0.8519 0.6233; 0.8678 0.8534 0.3772; 0.8806 0.8461 0.1307; 0.9429 0.5905 0.8279; 0.8216 0.5931 0.5550; 0.9364 0.5849 0.3155; 0.8154 0.5836 0.0651; 0.8772 0.3394 0.8806; 0.8851 0.3506 0.6184; 0.8636 0.3551 0.3779; 0.8865 0.3498 0.1293; 0.9288 0.0905 0.7872; 0.8116 0.0830 0.5523; 0.9387 0.0850 0.3078; 0.8053 0.0941 0.0745; 0.6123 0.9035 0.8767; 0.6306 0.8896 0.6248; 0.6144 0.8912 0.3758; 0.6315 0.8941 0.1273; 0.6794 0.6752 0.8272; 0.5701 0.6533 0.5745; 0.6829 0.6605 0.3190; 0.5662 0.6590 0.0744; 0.6082 0.3867 0.8781; 0.6242 0.3844 0.6177; 0.6152 0.3936 0.3731; 0.6341 0.3937 0.1246; 0.6797 0.1601 0.8164; 0.5652 0.1517 0.5721; 0.6810 0.1589 0.3197; 0.5564 0.1598 0.0699; 0.3683 0.8535 0.8767; 0.3805 0.8533 0.6271; 0.3653 0.8512 0.3763; 0.3844 0.8557 0.1265; 0.4363 0.5909 0.8210; 0.3194 0.5901 0.5668; 0.4327 0.5877 0.3174; 0.3168 0.5845 0.0681; 0.3697 0.3591 0.8672; 0.3827 0.3530 0.6203; 0.3646 0.3551 0.3704; 0.3874 0.3566 0.1194; 0.4205 0.0979 0.8280; 0.3145 0.0889 0.5750; 0.4295 0.0882 0.3211; 0.2922 0.0886 0.0735; 0.1250 0.8809 0.8719; 0.1308 0.8951 0.6238; 0.1154 0.8917 0.3771; 0.1417 0.8783 0.1328; 0.1875 0.6565 0.8218; 0.0704 0.6562 0.5736; 0.1846 0.6567 0.3250; 0.0744 0.6448 0.0791; 0.1241 0.3927 0.8739; 0.1340 0.3914 0.6234; 0.1169 0.3984 0.3758; 0.1312 0.3528 0.1210; 0.1651 0.1480 0.8413; 0.0658 0.1601 0.5623; 0.1788 0.1562 0.3183"}}, "notes_on_the_results": {"doubts": ["In every method the tetragonal cell has distorted with the cell's own period, and only 50 to 57% of the Hf and Zr that could have eight bonds keep them. That can halve its permittivity.", "In r²SCAN+rVV10 the tetragonal cell would deform if it were wholly free, so its permittivity is only that of a held cell. The other methods weren't tested for that.", "The tetragonal phase's ions don't respond linearly to fields of ±1 MV/cm in r²SCAN+rVV10, so its linear values may hold only for much smaller ones."]}, "run_times": ["one phase's search with PET-MAD, and its r²SCAN+rVV10 relaxations in our DFT code, 6 runs (95 atoms): 543 to 6,462 s each on 8 vCPUs (AMD EPYC 9755).", "r²SCAN+rVV10 relaxations and responses to fields and strains, for 3 phases, in our DFT code (95 atoms): 12,502 s on 16 vCPUs (Intel Xeon).", "the phases relaxed again in r²SCAN, in our DFT code, with steps from PET-MAD (95 atoms): 571 s on 8 vCPUs (Intel Xeon).", "r²SCAN relaxations and responses to fields and strains, for 3 phases, in our DFT code (95 atoms): 1,922 s on 16 vCPUs (AMD EPYC).", "the phases relaxed again in PBEsol, in our DFT code, with steps from PET-MAD (95 atoms): 155 s on 8 vCPUs (Intel Xeon).", "PBEsol relaxations and responses to fields and strains, for 3 phases, in our DFT code (95 atoms): 1,317 s on 16 vCPUs (AMD EPYC).", "the phases relaxed again in LDA, in our DFT code, with steps from PET-MAD (95 atoms): 240 s on 8 vCPUs (Intel Xeon).", "LDA relaxations and responses to fields and strains, for 3 phases, in our DFT code (95 atoms): 1,475 s on 16 vCPUs (AMD EPYC).", "HSE06 relaxations and responses to fields and strains, for 3 phases, in our DFT code (95 atoms): 19,653 s on 16 vCPUs (AMD EPYC)."]}